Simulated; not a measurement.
{"formula": "MnIn5I7", "space_group": "Cm", "property": "electric field gradients and quadrupole couplings", "method": {"name": "r²SCAN+U+rVV10 (U = 1.7 eV on Mn)", "program": "dft", "known_error": "In our tests on 74 crystals, none a known magnet or with a U, 83 quadrupole couplings lay typically 10% from the measured ones, but small ones can be far off, and in four salts with nearly degenerate d orbitals Fe's Mössbauer splittings were mostly 1.6 to 3 times too large."}, "notes": ["The gradients are for atoms at rest. Vzz is the tensor's principal value of largest size. A coupling is the size of eQVzz/h, for the isotope's tabulated quadrupole moment Q (Stone, IAEA, INDC(NDS)-0833, 2021). A site's number counts its element's sites in the structure's order.", "Spin–orbit coupling is left out, which can move the gradients at and beside In and I. In our tests it moved some heavy elements' by next to nothing, and Bi's in Bi₂Se₃ by over half.", "The gradients are those of the magnetic state, whose order, uneven filling of the orbitals or slight distortion can give a site a gradient or an asymmetry that the structure's symmetry forbids. Where it makes a site's atoms differ, the largest is given. An NQR line leaves out the hyperfine field of that order, which would split it.", "The remaining notes are on the crystal's structure and ground state.", "In our tests on five chlorides and bromides, the gap in r²SCAN with a U was up to 1.5 eV too narrow.", "With spin–orbit coupling a gap in r²SCAN+U+rVV10 is usually too narrow, so it needn't be nearer the real one than the gap without.", "r²SCAN+U+rVV10 can choose the wrong magnetic order, or give one to a crystal that really has none."], "caution": "Some of these results are doubtful; see the notes after them.", "values": {"sites": {"Mn": {"Vzz_1e21_V_per_m2": 0.68, "asymmetry": 0.17, "isotope": "55Mn", "quadrupole_coupling_size_MHz": 5.42, "highest_NQR_line_MHz": 1.62}, "In1": {"Vzz_1e21_V_per_m2": 4.71, "asymmetry": 0.74, "isotope": "115In", "quadrupole_coupling_size_MHz": 87.9, "highest_NQR_line_MHz": 14.0}, "In2": {"Vzz_1e21_V_per_m2": 3.98, "asymmetry": 1.0, "isotope": "115In", "quadrupole_coupling_size_MHz": 74.2, "highest_NQR_line_MHz": 11.3}, "In3": {"Vzz_1e21_V_per_m2": 5.58, "asymmetry": 0.42, "isotope": "115In", "quadrupole_coupling_size_MHz": 104, "highest_NQR_line_MHz": 17.1}, "I1": {"Vzz_1e21_V_per_m2": -22.1, "asymmetry": 0.25, "Vzz_axis": "at 85° to its shortest bond (to Mn)", "isotope": "127I", "quadrupole_coupling_size_MHz": 367, "highest_NQR_line_MHz": 109}, "I2": {"Vzz_1e21_V_per_m2": -15.8, "asymmetry": 0.9, "Vzz_axis": "at 68° to its shortest bond (to In)", "isotope": "127I", "quadrupole_coupling_size_MHz": 262, "highest_NQR_line_MHz": 70.5}, "I3": {"Vzz_1e21_V_per_m2": -16.6, "asymmetry": 0.29, "Vzz_axis": "along b", "isotope": "127I", "quadrupole_coupling_size_MHz": 276, "highest_NQR_line_MHz": 81.5}, "I4": {"Vzz_1e21_V_per_m2": -18.0, "asymmetry": 0.18, "Vzz_axis": "at 81° to its shortest bond (to In)", "isotope": "127I", "quadrupole_coupling_size_MHz": 300, "highest_NQR_line_MHz": 89.4}, "I5": {"Vzz_1e21_V_per_m2": 12.7, "asymmetry": 0.46, "Vzz_axis": "towards a neighbouring Mn", "isotope": "127I", "quadrupole_coupling_size_MHz": 211, "highest_NQR_line_MHz": 61.0}}}, "structure": {"cell": {"a": 11.931, "b": 10.408, "c": 8.992, "beta": 102.19}, "sites": [["Mn", "2a", 0, 0, 0], ["In", "2a", -0.0135, 0, 0.5014], ["In", "4b", 0.1684, 0.3222, 0.9582], ["In", "4b", 0.1998, 0.216, 0.4608], ["I", "2a", 0.2051, 0, 0.9123], ["I", "2a", 0.7203, 0, 0.3196], ["I", "2a", 0.8258, 0, 0.7507], ["I", "4b", 0.5011, 0.1948, 0.6261], ["I", "4b", 0.4697, 0.2816, 0.1526]], "relaxed_in": "r²SCAN+U+rVV10 (U = 1.7 eV on Mn)", "starting_structure": "a calculated one from the Alexandria database"}, "ground_state": {"method": "r²SCAN+U+rVV10", "program": "dft", "energy_above_hull_meV_per_atom": 108, "magnetic_order": "ferromagnetic", "kind_of_order_is_decided_in_this_method": false}, "notes_on_the_results": {"notes": ["By Löwdin's projections, I1's p orbital along the axis of Vzz holds 1.90 electrons, and the two across it 1.74 each on average; I3's p orbital along the axis of Vzz holds 1.84 electrons, and the two across it 1.73 each on average; I4's p orbital along the axis of Vzz holds 1.85 electrons, and the two across it 1.70 each on average. These counts move charge from anions to cations, so they compare only between sites with like neighbours, and to about 0.03 electron. In our tests an imbalance of under 0.2 electron followed the gradient poorly.", "Where the asymmetry is near 1, Vzz's sign and axis say little.", "The remaining notes are on the crystal's structure and ground state.", "The crystal's relaxation moved far from the starting structure.", "The magnetic order is undecided, since the lowest states are too close to rank with confidence. The spins lie 7.9 Å or more apart and hardly couple, so they would be paramagnetic at all but the lowest temperatures."]}, "run_times": {"this_property": ["r²SCAN+U+rVV10 single point with electric field gradients (13 atoms, 96 k-points, spin-polarised): 1.7 min on 16 vCPUs (Intel Xeon).", "r²SCAN+U+rVV10 single point (13 atoms, 96 k-points, spin-polarised): 79 s on 16 vCPUs (AMD EPYC).", "Together these used 48 vCPU-minutes."]}}